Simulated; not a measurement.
{"formula": "Rb2LiGaSb2", "space_group": "Ibam", "property": "Bader charges", "method": {"name": "r²SCAN+rVV10, with Bader's analysis of the density", "program": "our DFT code", "known_error": "In our tests on over 100 crystals, our DFT code's and VASP's mean charges of an element differed by 0.01 e in the median, and by about 0.3 e at most, in perchlorates, where our DFT code's match a calculation with all the electrons."}, "notes": ["A Bader charge is not an oxidation state: in a salt it's usually smaller, and in an alloy it also counts how the atoms share the space.", "Our own script averages the atoms' charges, and gives any maximum of the density on a bond between two like atoms of a non-metal or metalloid to those atoms.", "The values leave out spin–orbit coupling.", "The remaining notes are on the crystal's structure and ground state.", "Without spin–orbit coupling, a narrow gap in r²SCAN+rVV10 of a compound of Sb, Te, Hg or Tl can be too wide as well as too narrow.", "With spin–orbit coupling a gap in r²SCAN+rVV10 is usually too narrow, so it needn't be nearer the real one than the gap without."], "values": {"mean_charges_e": {"Rb": 0.72, "Li": 0.87, "Ga": 0.31, "Sb": -1.31}, "mean_basin_volumes_Å3": {"Rb": 31.2, "Li": 4.3, "Ga": 19.6, "Sb": 52.2}}, "structure": {"cell": {"a": 6.837, "b": 16.216, "c": 6.882}, "sites": [["Rb", "8j", 0.2354, 0.1696, 0], ["Li", "4a", 0, 0, 0.25], ["Ga", "4b", 0.5, 0, 0.25], ["Sb", "8j", 0.2253, 0.409, 0]], "relaxed_in": "r²SCAN+rVV10", "starting_structure": "a calculated one from the Alexandria database"}, "ground_state": {"method": "r²SCAN+rVV10", "program": "our DFT code", "energy_above_hull_meV_per_atom": 0, "magnetic_order": "none"}, "run_times": {"this_property": ["Our DFT code, r²SCAN+rVV10 single point with Bader charges (12 atoms, 120 k-points): 35 s on 4 vCPUs (Intel Xeon)."]}}